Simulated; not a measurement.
{"formula": "Nb3P", "space_group": "I-4", "property": "electric field gradients and quadrupole couplings", "method": {"name": "r²SCAN", "program": "dft", "known_error": "In our tests on 74 crystals, 83 quadrupole couplings of various elements lay typically 10% from the measured ones, and within 25% four times in five, though small ones can be far off."}, "notes": ["The gradients are for atoms at rest. Vzz is the tensor's principal value of largest size. A coupling is the size of eQVzz/h, for the isotope's tabulated quadrupole moment Q (Stone, IAEA, INDC(NDS)-0833, 2021). A site's number counts its element's sites in the structure's order.", "The remaining notes are on the crystal's structure and ground state.", "A real form can lie above another if it is made at high pressure or temperature. DFT can also misrank two forms, as r²SCAN puts rutile above anatase, and hcp Co above bcc."], "caution": "Some of these results are doubtful; see the notes after them.", "structure": {"cell": {"a": 10.195, "c": 5.073}, "sites": [["Nb", "8g", 0.0166, 0.1418, 0.2356], ["Nb", "8g", 0.0841, 0.5984, 0.0068], ["Nb", "8g", 0.1885, 0.7171, 0.5073], ["P", "8g", 0.0299, 0.2075, 0.7345]], "relaxed_in": "r²SCAN", "starting_structure": "a calculated one from the Materials Project"}, "values": {"sites": {"Nb1": {"Vzz_1e21_V_per_m2": -8.95, "asymmetry": 0.63, "Vzz_axis": "at 53° to its shortest bond (to P)", "isotope": "93Nb", "quadrupole_coupling_size_MHz": 69.2, "highest_NQR_line_MHz": 11.2}, "Nb2": {"Vzz_1e21_V_per_m2": 4.74, "asymmetry": 0.93, "Vzz_axis": "at 72° to its shortest bond (to P)", "isotope": "93Nb", "quadrupole_coupling_size_MHz": 36.7, "highest_NQR_line_MHz": 5.66}, "Nb3": {"Vzz_1e21_V_per_m2": -7.3, "asymmetry": 0.14, "Vzz_axis": "at 77° to its shortest bond (to P)", "isotope": "93Nb", "quadrupole_coupling_size_MHz": 56.5, "highest_NQR_line_MHz": 9.39}, "P": {"Vzz_1e21_V_per_m2": 2.27, "asymmetry": 0.37}}}, "ground_state": {"method": "r²SCAN", "program": "dft", "energy_above_hull_meV_per_atom": 28, "magnetic_order": "none"}, "notes_on_the_results": {"notes": ["By Löwdin's projections, Nb1's d orbitals hold 4.42 electrons, and dxy + dx²−y² − (dxz + dyz)/2 − dz² is −0.15, with z along the axis of Vzz; Nb2's d orbitals hold 4.30 electrons, and dxy + dx²−y² − (dxz + dyz)/2 − dz² is +0.04, with z along the axis of Vzz; Nb3's d orbitals hold 4.32 electrons, and dxy + dx²−y² − (dxz + dyz)/2 − dz² is −0.12, with z along the axis of Vzz. These counts move charge from anions to cations, so they compare only between sites with like neighbours, and to about 0.03 electron. A positive imbalance makes Vzz more positive, but uneven p orbitals, which aren't counted, often outweigh it.", "At P, a coarser mesh of k-points may change the gradient by up to a quarter, or by 0.04 × 10²¹ V/m² where it is small.", "Where the asymmetry is near 1, Vzz's sign and axis say little.", "The remaining notes are on the crystal's structure and ground state.", "The crystal lies 28 meV per atom above another structure of this formula, one from the Materials Project in space group P4_2/n."]}, "run_times": {"this_property": ["r²SCAN single point with electric field gradients, 2 runs (16 atoms): 12 s (320 k-points) and 26 s (1,029 k-points) on 16 vCPUs (AMD EPYC).", "r²SCAN single point (16 atoms, 320 k-points): 18 s on 16 vCPUs (AMD EPYC).", "Together these used 15 vCPU-minutes."]}}